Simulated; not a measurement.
{"series": "Capture at the (-2/-3) level of v_Zr in Hf₀.₅Zr₀.₅O₂ in hafnia's polar orthorhombic form, with Hf and Zr in alternate (001) planes, alone and with a neighbouring defect", "what_changes": "the neighbour", "about": "These values are gathered from the members' own records, and the series may have further members that aren't given here. A pair of members is compared in the methods that have both. The methods disagree on it if two put it in opposite orders, each by more than any stated margin, and it's otherwise too close to tell if one is within that margin. Signs are counted likewise. A percentage is null where the mean size is within the margin. Agreement between methods doesn't show that they're right.", "quantities": [{"quantity": "the level above the valence band, in eV", "methods_and_checks": ["DFT, in supercells of 120 to 224 sites, with the screened hybrid HSE06, r²SCAN with 1/ε∞ of exact exchange (DD-r²SCAN), the middle-range hybrid HISS and plain r²SCAN. Each has its own band edges and its own curves, along the line between the two charges' minima. A small v is a vacancy. HSE06's levels passed their lab check, missing 55 measured ones, mostly in Si, Ge and GaN, by 0.13 eV on average (10% of the gap), while HISS's and r²SCAN's failed it. HSE06's differences within a host missed by 0.14 eV, nearly their own mean size, its only three in oxides were about 0.4 eV too shallow, and no gate oxide or silicon nitride was checked."], "members": [{"member": "v_O–v_Zr", "note": "It lies on site 1 of O's 4 kinds (1 Hf and 2 Zr at a mean 2.11 Å in the crystal).", "HSE06": 5.05, "DD-r²SCAN": 5.37, "HISS": 5.72, "r²SCAN": 4.17}, {"member": "v_Zr–H_i", "note": "-2 is never the stable charge. Its own record has further notes.", "HSE06": 1.4, "DD-r²SCAN": 1.8, "HISS": 1.96, "r²SCAN": 0.7}, {"member": "F_O–v_Zr", "note": "It lies on site 1 of O's 4 kinds (1 Hf and 2 Zr at a mean 2.11 Å in the crystal). -2 is never the stable charge. Its own record has further notes.", "HSE06": 1.45, "DD-r²SCAN": 1.86, "HISS": 2.02, "r²SCAN": 0.74}, {"member": "Si_Hf–v_Zr", "note": "-2 is never the stable charge. -3 is never the stable charge. Its own record has further notes. In Si_Hf–v_Zr(-2), Si has left its site. In Si_Hf–v_Zr(-3), Si has left its site.", "HSE06": 1.41, "DD-r²SCAN": 1.81, "HISS": 1.95, "r²SCAN": 0.73}, {"member": "Ta_Hf–v_Zr", "note": "-2 is never the stable charge. Its own record has further notes.", "HSE06": 1.57, "DD-r²SCAN": 2.01, "HISS": 2.2, "r²SCAN": 0.84}, {"member": "W_Hf–v_Zr", "HSE06": 3.71, "DD-r²SCAN": 3.98, "HISS": 4.08, "r²SCAN": 3.06}], "agreement": {"margin": 0.03, "all methods": {"on_each_member's_sign": {"agree": 6, "disagree": 0}, "on_each_pair's_order": {"agree": 13, "disagree": 0, "too_close_to_tell": 2}}, "DD-r²SCAN against HSE06": {"on_each_member's_sign": {"agree": 6, "disagree": 0}, "on_each_pair's_order": {"agree": 14, "disagree": 0, "too_close_to_tell": 1}, "mean_difference": 0.373, "mean_absolute_difference_as_percent_of_the_mean_size": 15.4, "mean_absolute_difference_in_changes_between_members_as_percent_of_their_mean_size": 4.4}, "HISS against HSE06": {"on_each_member's_sign": {"agree": 6, "disagree": 0}, "on_each_pair's_order": {"agree": 14, "disagree": 0, "too_close_to_tell": 1}, "mean_difference": 0.557, "mean_absolute_difference_as_percent_of_the_mean_size": 22.9, "mean_absolute_difference_in_changes_between_members_as_percent_of_their_mean_size": 7.0}, "r²SCAN against HSE06": {"on_each_member's_sign": {"agree": 6, "disagree": 0}, "on_each_pair's_order": {"agree": 13, "disagree": 0, "too_close_to_tell": 2}, "mean_difference": -0.725, "mean_absolute_difference_as_percent_of_the_mean_size": 29.8, "mean_absolute_difference_in_changes_between_members_as_percent_of_their_mean_size": 5.2}}}, {"quantity": "the mean of the two charges' relaxation energies, in eV", "methods_and_checks": ["DFT, in supercells of 120 to 224 sites, with the screened hybrid HSE06, r²SCAN with 1/ε∞ of exact exchange (DD-r²SCAN), the middle-range hybrid HISS and plain r²SCAN. Each has its own band edges and its own curves, along the line between the two charges' minima. A small v is a vacancy. These missed their lab check: 20 in HSE06, mostly in GaN, were too large by 0.17 eV on average (53% of their mean), as an offset and not a factor, though changes within a host were good to 28%."], "members": [{"member": "v_O–v_Zr", "note": "It lies on site 1 of O's 4 kinds (1 Hf and 2 Zr at a mean 2.11 Å in the crystal). r²SCAN's rests on an extended curve.", "DD-r²SCAN": 1.17, "HISS": 1.23, "r²SCAN": 1.04}, {"member": "v_Zr–H_i", "note": "-2 is never the stable charge. Its own record has further notes. r²SCAN's rests on an extended curve.", "HSE06": 1.36, "DD-r²SCAN": 1.41, "HISS": 1.54, "r²SCAN": 1.05}, {"member": "F_O–v_Zr", "note": "It lies on site 1 of O's 4 kinds (1 Hf and 2 Zr at a mean 2.11 Å in the crystal). -2 is never the stable charge. Its own record has further notes.", "DD-r²SCAN": 1.43, "HISS": 1.55, "r²SCAN": 1.02}, {"member": "Si_Hf–v_Zr", "note": "-2 is never the stable charge. -3 is never the stable charge. Its own record has further notes. In Si_Hf–v_Zr(-2), Si has left its site. In Si_Hf–v_Zr(-3), Si has left its site. r²SCAN's rests on an extended curve.", "HSE06": 1.42, "DD-r²SCAN": 1.47, "HISS": 1.6, "r²SCAN": 1.09}, {"member": "Ta_Hf–v_Zr", "note": "-2 is never the stable charge. Its own record has further notes. r²SCAN's rests on an extended curve.", "HSE06": 1.54, "DD-r²SCAN": 1.62, "HISS": 1.74, "r²SCAN": 1.36}, {"member": "W_Hf–v_Zr", "DD-r²SCAN": 1.15, "HISS": 1.21, "r²SCAN": 0.98}]}, {"quantity": "the classical barrier to capturing an electron, in eV, where the level is in the gap and the curves give one under 2.5", "methods_and_checks": ["DFT, in supercells of 120 to 224 sites, with the screened hybrid HSE06, r²SCAN with 1/ε∞ of exact exchange (DD-r²SCAN), the middle-range hybrid HISS and plain r²SCAN. Each has its own band edges and its own curves, along the line between the two charges' minima. A small v is a vacancy. These missed their lab check: half of 16 in HSE06 were 0.12 to 2.3 eV where the measured activation energy is under 0.09, so a high one doesn't show that the real capture is slow."], "members": [{"member": "v_O–v_Zr", "note": "It lies on site 1 of O's 4 kinds (1 Hf and 2 Zr at a mean 2.11 Å in the crystal).", "HSE06": 0.07, "DD-r²SCAN": 0.01, "HISS": 0.04}, {"member": "v_Zr–H_i", "note": "-2 is never the stable charge. Its own record has further notes. HSE06's and r²SCAN's rest on an extended curve."}, {"member": "F_O–v_Zr", "note": "It lies on site 1 of O's 4 kinds (1 Hf and 2 Zr at a mean 2.11 Å in the crystal). -2 is never the stable charge. Its own record has further notes. HSE06's and r²SCAN's rest on an extended curve."}, {"member": "Si_Hf–v_Zr", "note": "-2 is never the stable charge. -3 is never the stable charge. Its own record has further notes. In Si_Hf–v_Zr(-2), Si has left its site. In Si_Hf–v_Zr(-3), Si has left its site. HSE06's, DD-r²SCAN's and HISS's rest on an extended curve."}, {"member": "Ta_Hf–v_Zr", "note": "-2 is never the stable charge. Its own record has further notes."}, {"member": "W_Hf–v_Zr", "note": "DD-r²SCAN's and HISS's rest on an extended curve.", "r²SCAN": 0.04}]}, {"quantity": "the classical barrier to capturing a hole, in eV, where the level is in the gap and the curves give one under 2.5", "methods_and_checks": ["DFT, in supercells of 120 to 224 sites, with the screened hybrid HSE06, r²SCAN with 1/ε∞ of exact exchange (DD-r²SCAN), the middle-range hybrid HISS and plain r²SCAN. Each has its own band edges and its own curves, along the line between the two charges' minima. A small v is a vacancy. These missed their lab check: half of 16 in HSE06 were 0.12 to 2.3 eV where the measured activation energy is under 0.09, so a high one doesn't show that the real capture is slow."], "members": [{"member": "v_O–v_Zr", "note": "It lies on site 1 of O's 4 kinds (1 Hf and 2 Zr at a mean 2.11 Å in the crystal). HSE06's is over 2.5."}, {"member": "v_Zr–H_i", "note": "-2 is never the stable charge. Its own record has further notes. HSE06's, DD-r²SCAN's, HISS's and r²SCAN's rest on an extended curve.", "HSE06": 0.0, "DD-r²SCAN": 0.04, "HISS": 0.05, "r²SCAN": 0.0}, {"member": "F_O–v_Zr", "note": "It lies on site 1 of O's 4 kinds (1 Hf and 2 Zr at a mean 2.11 Å in the crystal). -2 is never the stable charge. Its own record has further notes. HSE06's, DD-r²SCAN's and HISS's rest on an extended curve.", "HSE06": 0.01, "DD-r²SCAN": 0.05, "HISS": 0.06, "r²SCAN": 0.0}, {"member": "Si_Hf–v_Zr", "note": "-2 is never the stable charge. -3 is never the stable charge. Its own record has further notes. In Si_Hf–v_Zr(-2), Si has left its site. In Si_Hf–v_Zr(-3), Si has left its site. HSE06's, DD-r²SCAN's, HISS's and r²SCAN's rest on an extended curve.", "HSE06": 0.0, "DD-r²SCAN": 0.06, "HISS": 0.03, "r²SCAN": 0.03}, {"member": "Ta_Hf–v_Zr", "note": "-2 is never the stable charge. Its own record has further notes. HSE06's, DD-r²SCAN's, HISS's and r²SCAN's rest on an extended curve.", "HSE06": 0.0, "DD-r²SCAN": 0.03, "HISS": 0.05, "r²SCAN": 0.03}, {"member": "W_Hf–v_Zr"}]}]}